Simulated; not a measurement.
{"formula": "K3NpSn2Te6", "space_group": "C2/m", "property": "band gap", "method": {"name": "HSE06, without phonons or spin–orbit coupling", "program": "dft", "known_error": "In our tests HSE06 left no gap in two magnets that are measured to have one of about 1 eV or more."}, "notes": ["The calculation keeps the crystal's symmetry, so it could miss a gap that needs orbitals or charges to order, or atoms to pair.", "The remaining notes are on the crystal's structure and ground state.", "A partly filled 5f shell has several states in r²SCAN, and a calculation can end in one that is up to 0.1 eV per atom above the lowest, with another gap and another ranking of the magnetic orders. In our tests, r²SCAN's volumes for metals with moments on uranium, plutonium or americium ran from 6% too small to 15% too large.", "The ground state's moments on neptunium are the spins alone, without the orbital moments that spin–orbit coupling brings. The real moments on neptunium, and their order, may be quite different, and in many such metals they vanish.", "r²SCAN+rVV10 can give a metal moments that are too large, or that the real one lacks, and can choose the wrong order."], "caution": "The crystal's structure or ground state is in some doubt; see the notes after the results.", "structure": {"cell": {"a": 7.843, "b": 13.582, "c": 8.447, "beta": 108}, "sites": [["K", "2a", 0, 0, 0], ["K", "4g", 0, 0.3294, 0], ["Np", "2d", 0, 0.5, 0.5], ["Sn", "4h", 0, 0.1659, 0.5], ["Te", "4i", 0.2442, 0, 0.7092], ["Te", "8j", 0.2321, 0.337, 0.7078]], "relaxed_in": "r²SCAN+rVV10", "starting_structure": "a calculated one from the Alexandria database"}, "values": {"band_gap_eV": 0.0}, "ground_state": {"method": "r²SCAN+rVV10", "program": "dft", "energy_above_hull_meV_per_atom": 43, "band_gap_eV": 0.0, "band_gap_with_spin_orbit_eV": 0.0, "magnetic_order": "antiferromagnetic"}, "notes_on_the_results": {"notes": ["The remaining notes are on the crystal's structure and ground state.", "The ground state's Fermi level lies about 0.3 eV below a gap of about 0.3 eV, with 2 holes between them for every 24 atoms. DFT can miss strong correlation in the 5f bands of neptunium, so the real states at the Fermi level may be quite different."]}, "run_times": {"this_property": ["HSE06 single point with band energies, with its SCF unconverged, 2 runs (24 atoms, 12 k-points, bands at 8 k-points, spin-polarised): 2.5 to 5.6 min each on 32 vCPUs.", "PBEsol+U single point, 3 runs (24 atoms, 4 k-points, spin-polarised): 28 s to 23 min each on 4 vCPUs (Intel Xeon), summing to 25 min.", "PBEsol+U search for the lowest filling of the orbitals (24 atoms, 4 k-points, spin-polarised, light settings): 8.3 min on 4 vCPUs (Intel Xeon).", "HSE06 single point with band energies (24 atoms, 12 k-points, bands at 8 k-points, spin-polarised): 33 min on 32 vCPUs (AMD EPYC).", "Together these used 24 vCPU-hours."]}}